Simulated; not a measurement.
{"formula": "NiSeO2", "space_group": "C2", "property": "magnetic ground state among collinear orders", "method": {"name": "r²SCAN+U+rVV10 (U = 2.4 eV on Ni)", "program": "dft", "known_error": "On oxides and halides with a U in our tests, it told rightly whether a magnet has a net moment or is an antiferromagnet in 158 of 184, missed measured ordered moments by 0.3 μB on average, and gave an order to 10 of 11 that really have none. Its competing phases and elements may have used any of our builds. Put on one zero, their energies agreed within 0.13 meV per atom in nine of ten, but about one magnetic run in fifty ended in another state."}, "notes": ["The moments are spins alone, and a site's is that within a sphere whose radius is about 0.4 of its atom's shortest bond.", "A label such as Ni1 counts that element's sites, in the structure's order.", "In our tests on oxides of divalent Mn or Ni, the gap in r²SCAN with a U was mostly too narrow, by up to 1.8 eV."], "caution": "Some of these results are doubtful; see the notes after them.", "structure": {"cell": {"a": 11.923, "b": 4.365, "c": 4.9, "beta": 113.22}, "sites": [["Ni", "2a", 0, 0, 0], ["Ni", "2b", 0, 0.3755, 0.5], ["Se", "4c", 0.1518, 0.7271, 0.6578], ["O", "4c", 0.1, 0.0694, 0.7664], ["O", "4c", 0.1431, 0.8248, 0.3095]], "relaxed_in": "r²SCAN+U+rVV10 (U = 2.4 eV on Ni)", "starting_structure": "a calculated one from the Alexandria database"}, "values": {"magnetic_order": "antiferromagnetic", "kind_of_order_is_decided_in_this_method": true, "net_moment_μB_per_formula_unit": 0.0, "site_moments_μB": {"Ni1": [1.58, -1.58], "Ni2": [0.37, -0.37], "O2": [0.05, -0.05]}, "list_of_orders": [{"order": "the ground state's order (spins opposed in none of the Ni1–Ni2 pairs at 2.95 Å, none of the Ni1–Ni1 pairs at 4.36 Å, none at 4.90 Å, all of the Ni1–Ni2 pairs at 5.51 Å and all of the Ni1–Ni1 pairs at 6.35 Å)", "energy_meV_per_magnetic_atom": -0.9}, {"order": "spins opposed in none of the Ni1–Ni2 pairs at 2.95 Å, none of the Ni1–Ni1 pairs at 4.36 Å, none at 4.90 Å, half of the Ni1–Ni2 pairs at 5.51 Å and half of the Ni1–Ni1 pairs at 6.35 Å", "energy_meV_per_magnetic_atom": -0.5}, {"order": "parallel spins", "energy_meV_per_magnetic_atom": 0}, {"order": "spins opposed in all of the Ni1–Ni2 pairs at 2.95 Å, all of the Ni1–Ni1 pairs at 4.36 Å, none at 4.90 Å, half of the Ni1–Ni2 pairs at 5.51 Å and half of the Ni1–Ni1 pairs at 6.35 Å", "energy_meV_per_magnetic_atom": 0.5}]}, "ground_state": {"method": "r²SCAN+U+rVV10", "program": "dft", "energy_above_hull_meV_per_atom": 392}, "notes_on_the_results": {"notes": ["By their coarse meshes of k-points, the list's energies can be several meV off.", "Spins are parallel out to 4.90 Å, and opposed in all of the Ni1–Ni2 pairs at 5.51 Å and in all of the Ni1–Ni1 pairs at 6.35 Å. The spins form alternating (100) layers, 5.5 Å apart.", "This is the lowest state found from 18 collinear starts. The list's distances and energies, per Ni, are from rougher runs with fewer k-points, on the structure relaxed from parallel spins. With the two compared states relaxed and with the full k-points, this state lies 1.0 meV per Ni below parallel spins. The list leaves out further states, from +16.1 up.", "The electrons with a U may settle in several states, and this is the lowest that a search found in this cell."]}}